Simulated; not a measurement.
{"material": "amorphous Al₀.₇Y₀.₃O₁.₅ on GaN", "family": "amorphous insulators on GaN and silicon carbide", "design": {"channel": "GaN", "host": "Al", "guest": "Y", "share": 0.3, "nitrogen": 0}, "what": "one periodic stack of amorphous Al₀.₇Y₀.₃O₁.₅ and GaN(0001), with two interfaces", "formula": "Al35Ga120Y15H18N120O84", "method": "Quenched from the melt with the learned potential PET-MAD, and partly relaxed in r²SCAN with the channel's inner planes held. The barriers use this stack's line-up, HSE06 edges for the channel, and dielectric-dependent PBE0 edges for the vibrating glass. The channel is two mirrored halves, whose backs are capped with hydrogen and face each other across a gap.", "check_against_measurements": {"summary": "Barriers for holes were compared with 18 photoemission values from three groups, mostly of simple oxides on GaN. A change of insulator within one group's values was 0.63 eV off, against 1.03 eV for predicting no change, but among the metal oxides alone it was hardly better than predicting no change. Barriers for electrons failed the same check (1.6 eV off, no better than no change), and oxynitrides, the interface's own dipole and the other properties are unchecked.", "properties": {"barrier for holes": {"bar": "missed, with an error in a change of 0.63 eV, where 0.5 was allowed and predicting no change gives 1.03", "least_change_taken_as_resolved": "0.65 eV"}}, "failed": {"barrier for electrons": "an error in a change of 1.63 eV, against a bar of 0.50 and 1.60 for predicting no change"}}, "known_limit": "Against 12 measured cases on GaN and SiC, ten of this method's conduction edges were within about 0.8 eV, as often high as low. MgO's was about 3 eV too low, and that of an oxide of Al and Ti 1.5 eV too high. So a change in the barrier for electrons between insulators was no better than predicting none.", "caveats": ["By our own rule, a cell is partly crystallised if its cations' strongest Bragg peak is over half a perfect crystal's. Glassy ones have 0.15 to 0.4 of it, and some lie between.", "The hybrid's gaps of these glasses can miss those of real films by about 2 eV either way. Silica's is 9.9 eV against a measured 8.9 (Afanas'ev and Stesmans, 2000), and MgO's barriers on GaN are 2.3 eV for holes and 0.1 for electrons, against a measured 1.2 and 2.8 (Supardan and colleagues, 2019)."], "against_photoemission": "This very pair wasn't compared. In the check's Al₂O₃ on GaN, the insulator's conduction edge over the channel's valence edge is 0.13 eV above the median of 3 series of measurements (whose values span 0.8 eV), and the barrier for holes is within 0.1 eV of the median of 2 series of measurements (whose values span 0.8 eV). This design may miss by another amount.", "quench_ps": 13.8, "partly_crystallised": false, "strongest_bragg_peak_of_the_cations": 0.141, "barriers_ev": {"electrons": 1.583, "holes": 1.845}, "r2scan_gap_at_one_k_point_ev": 2.107, "largest_force_left_ev_angstrom": 0.487, "structure_from_learned_potential": {"lattice_angstrom": [[9.567, 5.524, 0.0], [-9.567, 5.524, 0.0], [0.0, 0.0, 47.621]], "sites_fractional": [["Ga", 0.0048, 0.5007, 0.5825], ["Ga", 0.1749, 0.8339, 0.5902], ["Ga", 0.0086, 0.0013, 0.5867], ["Ga", 0.1771, 0.3383, 0.5846], ["Ga", 0.3431, 0.6694, 0.5871], ["Ga", 0.3355, 0.1612, 0.5911], ["Ga", 0.5058, 0.4947, 0.5888], ["Ga", 0.6776, 0.8312, 0.5875], ["Ga", 0.5066, 0.9976, 0.5892], ["Ga", 0.6671, 0.3337, 0.592], ["Ga", 0.8478, 0.6764, 0.5897], ["Ga", 0.8398, 0.1655, 0.5935], ["N", 0.1737, 0.665, 0.5752], ["N", 0.3415, 0.9982, 0.5755], ["N", 0.176, 0.1706, 0.5743], ["N", 0.3441, 0.5039, 0.5743], ["N", 0.51, 0.8343, 0.5748], ["N", 0.5017, 0.3281, 0.5758], ["N", 0.6726, 0.6616, 0.5756], ["N", 0.8394, 0.0031, 0.5758], ["N", 0.676, 0.17, 0.5783], ["N", 0.8367, 0.5011, 0.5772], ["N", 0.0116, 0.8373, 0.574], ["N", 0.0024, 0.3315, 0.5757], ["Ga", 0.1689, 0.6687, 0.5338], ["Ga", 0.3343, 0.0002, 0.5351], ["Ga", 0.1687, 0.1663, 0.534], ["Ga", 0.3358, 0.5011, 0.5337], ["Ga", 0.5017, 0.8345, 0.5342], ["Ga", 0.4993, 0.3315, 0.5351], ["Ga", 0.6671, 0.6657, 0.5347], ["Ga", 0.8341, 0.0011, 0.5348], ["Ga", 0.6683, 0.1675, 0.5361], ["Ga", 0.8312, 0.4999, 0.5347], ["Ga", 0.0017, 0.8337, 0.5341], ["Ga", 0.9989, 0.3309, 0.5339], ["N", 0.0, 0.5, 0.5212], ["N", 0.1667, 0.8333, 0.5212], ["N", 0.0, 0.0, 0.5212], ["N", 0.1667, 0.3333, 0.5212], ["N", 0.3333, 0.6667, 0.5212], ["N", 0.3333, 0.1667, 0.5212], ["N", 0.5, 0.5, 0.5212], ["N", 0.6667, 0.8333, 0.5212], ["N", 0.5, 0.0, 0.5212], ["N", 0.6667, 0.3333, 0.5212], ["N", 0.8333, 0.6667, 0.5212], ["N", 0.8333, 0.1667, 0.5212], ["Ga", 0.0, 0.5, 0.4801], ["Ga", 0.1667, 0.8333, 0.4801], ["Ga", 0.0, 0.0, 0.4801], ["Ga", 0.1667, 0.3333, 0.4801], ["Ga", 0.3333, 0.6667, 0.4801], ["Ga", 0.3333, 0.1667, 0.4801], ["Ga", 0.5, 0.5, 0.4801], ["Ga", 0.6667, 0.8333, 0.4801], ["Ga", 0.5, 0.0, 0.4801], ["Ga", 0.6667, 0.3333, 0.4801], ["Ga", 0.8333, 0.6667, 0.4801], ["Ga", 0.8333, 0.1667, 0.4801], ["N", 0.1667, 0.6667, 0.4667], ["N", 0.3333, 1.0, 0.4667], ["N", 0.1667, 0.1667, 0.4667], ["N", 0.3333, 0.5, 0.4667], ["N", 0.5, 0.8333, 0.4667], ["N", 0.5, 0.3333, 0.4667], ["N", 0.6667, 0.6667, 0.4667], ["N", 0.8333, 1.0, 0.4667], ["N", 0.6667, 0.1667, 0.4667], ["N", 0.8333, 0.5, 0.4667], ["N", 0.0, 0.8333, 0.4667], ["N", 1.0, 0.3333, 0.4667], ["Ga", 0.1667, 0.6667, 0.4256], ["Ga", 0.3333, 1.0, 0.4256], ["Ga", 0.1667, 0.1667, 0.4256], ["Ga", 0.3333, 0.5, 0.4256], ["Ga", 0.5, 0.8333, 0.4256], ["Ga", 0.5, 0.3333, 0.4256], ["Ga", 0.6667, 0.6667, 0.4256], ["Ga", 0.8333, 1.0, 0.4256], ["Ga", 0.6667, 0.1667, 0.4256], ["Ga", 0.8333, 0.5, 0.4256], ["Ga", 0.0, 0.8333, 0.4256], ["Ga", 1.0, 0.3333, 0.4256], ["N", 0.0, 0.5, 0.4121], ["N", 0.1667, 0.8333, 0.4121], ["N", 0.0, 0.0, 0.4121], ["N", 0.1667, 0.3333, 0.4121], ["N", 0.3333, 0.6667, 0.4121], ["N", 0.3333, 0.1667, 0.4121], ["N", 0.5, 0.5, 0.4121], ["N", 0.6667, 0.8333, 0.4121], ["N", 0.5, 0.0, 0.4121], ["N", 0.6667, 0.3333, 0.4121], ["N", 0.8333, 0.6667, 0.4121], ["N", 0.8333, 0.1667, 0.4121], ["Ga", 0.0, 0.5, 0.371], ["Ga", 0.1667, 0.8333, 0.371], ["Ga", 0.0, 0.0, 0.371], ["Ga", 0.1667, 0.3333, 0.371], ["Ga", 0.3333, 0.6667, 0.371], ["Ga", 0.3333, 0.1667, 0.371], ["Ga", 0.5, 0.5, 0.371], ["Ga", 0.6667, 0.8333, 0.371], ["Ga", 0.5, 0.0, 0.371], ["Ga", 0.6667, 0.3333, 0.371], ["Ga", 0.8333, 0.6667, 0.371], ["Ga", 0.8333, 0.1667, 0.371], ["N", 0.1667, 0.6667, 0.3576], ["N", 0.3333, 1.0, 0.3576], ["N", 0.1667, 0.1667, 0.3576], ["N", 0.3333, 0.5, 0.3576], ["N", 0.5, 0.8333, 0.3576], ["N", 0.5, 0.3333, 0.3576], ["N", 0.6667, 0.6667, 0.3576], ["N", 0.8333, 1.0, 0.3576], ["N", 0.6667, 0.1667, 0.3576], ["N", 0.8333, 0.5, 0.3576], ["N", 0.0, 0.8333, 0.3576], ["N", 1.0, 0.3333, 0.3576], ["H", 0.3333, 1.0, 0.3362], ["H", 0.1667, 0.1667, 0.3362], ["H", 0.3333, 0.5, 0.3362], ["H", 0.5, 0.8333, 0.3362], ["H", 0.6667, 0.6667, 0.3362], ["H", 0.6667, 0.1667, 0.3362], ["H", 0.8333, 0.5, 0.3362], ["H", 0.0, 0.8333, 0.3362], ["H", 1.0, 0.3333, 0.3362], ["Ga", 0.9959, 0.5001, 0.9999], ["Ga", 0.1674, 0.831, 0.9995], ["Ga", 0.9996, 0.9991, 0.9987], ["Ga", 0.1678, 0.3388, 0.9989], ["Ga", 0.3362, 0.6687, 0.0002], ["Ga", 0.3298, 0.1649, 0.0002], ["Ga", 0.4998, 0.5009, 0.0016], ["Ga", 0.6695, 0.8369, 0.0008], ["Ga", 0.5049, 0.0038, 0.998], ["Ga", 0.6633, 0.3345, 0.0008], ["Ga", 0.8297, 0.6672, 0.9988], ["Ga", 0.8398, 0.169, 0.0019], ["N", 0.1672, 0.6649, 0.0129], ["N", 0.3377, 0.0013, 0.0127], ["N", 0.1637, 0.1683, 0.0126], ["N", 0.3326, 0.5015, 0.0141], ["N", 0.5014, 0.8375, 0.0129], ["N", 0.4951, 0.3317, 0.014], ["N", 0.6658, 0.669, 0.0141], ["N", 0.8359, 0.9984, 0.0142], ["N", 0.6697, 0.169, 0.0131], ["N", 0.8308, 0.5012, 0.0134], ["N", 0.9994, 0.8328, 0.0128], ["N", 0.0024, 0.3379, 0.0138], ["Ga", 0.1668, 0.6665, 0.0542], ["Ga", 0.3344, 0.0002, 0.054], ["Ga", 0.1658, 0.1669, 0.054], ["Ga", 0.3328, 0.4999, 0.0546], ["Ga", 0.5002, 0.8342, 0.0542], ["Ga", 0.4991, 0.3329, 0.0548], ["Ga", 0.6671, 0.6671, 0.0547], ["Ga", 0.8341, 0.9992, 0.0548], ["Ga", 0.6667, 0.1666, 0.0543], ["Ga", 0.8333, 0.5006, 0.0543], ["Ga", 0.9998, 0.8334, 0.0538], ["Ga", 0.0009, 0.3344, 0.0546], ["N", 0.0, 0.5, 0.068], ["N", 0.1667, 0.8333, 0.068], ["N", 0.0, 0.0, 0.068], ["N", 0.1667, 0.3333, 0.068], ["N", 0.3333, 0.6667, 0.068], ["N", 0.3333, 0.1667, 0.068], ["N", 0.5, 0.5, 0.068], ["N", 0.6667, 0.8333, 0.068], ["N", 0.5, 0.0, 0.068], ["N", 0.6667, 0.3333, 0.068], ["N", 0.8333, 0.6667, 0.068], ["N", 0.8333, 0.1667, 0.068], ["Ga", 0.0, 0.5, 0.1091], ["Ga", 0.1667, 0.8333, 0.1091], ["Ga", 0.0, 0.0, 0.1091], ["Ga", 0.1667, 0.3333, 0.1091], ["Ga", 0.3333, 0.6667, 0.1091], ["Ga", 0.3333, 0.1667, 0.1091], ["Ga", 0.5, 0.5, 0.1091], ["Ga", 0.6667, 0.8333, 0.1091], ["Ga", 0.5, 0.0, 0.1091], ["Ga", 0.6667, 0.3333, 0.1091], ["Ga", 0.8333, 0.6667, 0.1091], ["Ga", 0.8333, 0.1667, 0.1091], ["N", 0.1667, 0.6667, 0.1225], ["N", 0.3333, 1.0, 0.1225], ["N", 0.1667, 0.1667, 0.1225], ["N", 0.3333, 0.5, 0.1225], ["N", 0.5, 0.8333, 0.1225], ["N", 0.5, 0.3333, 0.1225], ["N", 0.6667, 0.6667, 0.1225], ["N", 0.8333, 1.0, 0.1225], ["N", 0.6667, 0.1667, 0.1225], ["N", 0.8333, 0.5, 0.1225], ["N", 0.0, 0.8333, 0.1225], ["N", 1.0, 0.3333, 0.1225], ["Ga", 0.1667, 0.6667, 0.1636], ["Ga", 0.3333, 1.0, 0.1636], ["Ga", 0.1667, 0.1667, 0.1636], ["Ga", 0.3333, 0.5, 0.1636], ["Ga", 0.5, 0.8333, 0.1636], ["Ga", 0.5, 0.3333, 0.1636], ["Ga", 0.6667, 0.6667, 0.1636], ["Ga", 0.8333, 1.0, 0.1636], ["Ga", 0.6667, 0.1667, 0.1636], ["Ga", 0.8333, 0.5, 0.1636], ["Ga", 0.0, 0.8333, 0.1636], ["Ga", 1.0, 0.3333, 0.1636], ["N", 0.0, 0.5, 0.1771], ["N", 0.1667, 0.8333, 0.1771], ["N", 0.0, 0.0, 0.1771], ["N", 0.1667, 0.3333, 0.1771], ["N", 0.3333, 0.6667, 0.1771], ["N", 0.3333, 0.1667, 0.1771], ["N", 0.5, 0.5, 0.1771], ["N", 0.6667, 0.8333, 0.1771], ["N", 0.5, 0.0, 0.1771], ["N", 0.6667, 0.3333, 0.1771], ["N", 0.8333, 0.6667, 0.1771], ["N", 0.8333, 0.1667, 0.1771], ["Ga", 0.0, 0.5, 0.2182], ["Ga", 0.1667, 0.8333, 0.2182], ["Ga", 0.0, 0.0, 0.2182], ["Ga", 0.1667, 0.3333, 0.2182], ["Ga", 0.3333, 0.6667, 0.2182], ["Ga", 0.3333, 0.1667, 0.2182], ["Ga", 0.5, 0.5, 0.2182], ["Ga", 0.6667, 0.8333, 0.2182], ["Ga", 0.5, 0.0, 0.2182], ["Ga", 0.6667, 0.3333, 0.2182], ["Ga", 0.8333, 0.6667, 0.2182], ["Ga", 0.8333, 0.1667, 0.2182], ["N", 0.1667, 0.6667, 0.2316], ["N", 0.3333, 1.0, 0.2316], ["N", 0.1667, 0.1667, 0.2316], ["N", 0.3333, 0.5, 0.2316], ["N", 0.5, 0.8333, 0.2316], ["N", 0.5, 0.3333, 0.2316], ["N", 0.6667, 0.6667, 0.2316], ["N", 0.8333, 1.0, 0.2316], ["N", 0.6667, 0.1667, 0.2316], ["N", 0.8333, 0.5, 0.2316], ["N", 0.0, 0.8333, 0.2316], ["N", 1.0, 0.3333, 0.2316], ["H", 0.3333, 1.0, 0.253], ["H", 0.1667, 0.1667, 0.253], ["H", 0.3333, 0.5, 0.253], ["H", 0.5, 0.8333, 0.253], ["H", 0.6667, 0.6667, 0.253], ["H", 0.6667, 0.1667, 0.253], ["H", 0.8333, 0.5, 0.253], ["H", 0.0, 0.8333, 0.253], ["H", 1.0, 0.3333, 0.253], ["O", 0.5927, 0.6433, 0.8018], ["O", 0.8639, 0.1426, 0.9649], ["O", 0.5114, 0.3829, 0.7545], ["O", 0.7418, 0.2185, 0.9269], ["O", 0.5319, 0.3063, 0.68], ["O", 0.136, 0.0215, 0.781], ["O", 0.3167, 0.5911, 0.8154], ["Al", 0.2948, 0.7321, 0.7484], ["Al", 0.1278, 0.5637, 0.8083], ["O", 0.3925, 0.7447, 0.7196], ["Al", 0.7165, 0.0538, 0.9435], ["O", 0.1676, 0.3563, 0.9601], ["Al", 0.0834, 0.7893, 0.9002], ["O", 0.467, 0.0769, 0.7845], ["O", 0.5494, 0.617, 0.7179], ["O", 0.0318, 0.3497, 0.7077], ["Al", 0.4454, 0.6533, 0.7892], ["O", 0.7875, 0.6154, 0.7631], ["O", 0.4939, 0.1018, 0.7238], ["Y", 0.8076, 0.266, 0.8832], ["Al", 0.505, 0.65, 0.8805], ["Al", 0.8082, 0.4239, 0.8122], ["Al", 0.1818, 0.3565, 0.6927], ["Al", 0.0874, 0.0376, 0.7464], ["O", 0.3818, 0.6654, 0.6254], ["Y", 0.7874, 0.7889, 0.7145], ["O", 0.7261, 0.091, 0.7708], ["Y", 0.1148, 0.3787, 0.7517], ["O", 0.1434, 0.9569, 0.9122], ["O", 0.9158, 0.8045, 0.8055], ["O", 0.246, 0.8586, 0.7434], ["O", 0.545, 0.8035, 0.6745], ["O", 0.8803, 0.7313, 0.6256], ["O", 0.891, 0.869, 0.674], ["Al", 0.5115, 0.9329, 0.8574], ["Y", 0.824, 0.818, 0.9293], ["Al", 0.5786, 0.1887, 0.9395], ["Y", 0.8122, 0.6388, 0.8674], ["Al", 0.9594, 0.2173, 0.8302], ["O", 0.2608, 0.1201, 0.7354], ["O", 0.9087, 0.693, 0.9114], ["O", 0.1399, 0.3098, 0.8479], ["Y", 0.3639, 0.1938, 0.7792], ["O", 0.7926, 0.4504, 0.8879], ["O", 0.6885, 0.3246, 0.7851], ["Al", 0.038, 0.9835, 0.8124], ["Al", 0.449, 0.6623, 0.6957], ["O", 0.4933, 0.515, 0.9632], ["Al", 0.6199, 0.26, 0.7054], ["O", 0.1642, 0.6849, 0.9039], ["O", 0.802, 0.0115, 0.9163], ["O", 0.8109, 0.2654, 0.8236], ["O", 0.4994, 0.2339, 0.9143], ["Al", 0.5131, 0.6727, 0.95], ["Y", 0.4688, 0.1077, 0.655], ["Al", 0.3421, 0.4998, 0.6388], ["O", 0.7589, 0.8594, 0.765], ["O", 0.6741, 0.1587, 0.6855], ["O", 0.3594, 0.6718, 0.9606], ["O", 0.2716, 0.3665, 0.7231], ["Y", 0.0309, 0.1862, 0.9328], ["O", 0.5481, 0.9878, 0.8217], ["O", 0.5694, 0.8152, 0.8653], ["O", 0.8918, 0.1831, 0.6317], ["Al", 0.6542, 0.15, 0.7974], ["O", 0.0153, 0.9927, 0.9583], ["Al", 0.7607, 0.7288, 0.7855], ["O", 0.5207, 0.9709, 0.6276], ["O", 0.4752, 0.4656, 0.6283], ["O", 0.6342, 0.3339, 0.9626], ["Al", 0.5284, 0.824, 0.6396], ["O", 0.6404, 0.3376, 0.6297], ["Al", 0.189, 0.8666, 0.8409], ["O", 0.8027, 0.6561, 0.9609], ["O", 0.3844, 0.3677, 0.8131], ["Y", 0.0387, 0.7478, 0.7711], ["Al", 0.4021, 0.9091, 0.7984], ["Al", 0.2473, 0.4062, 0.8197], ["O", 0.6594, 0.8379, 0.9608], ["O", 0.2327, 0.2932, 0.9062], ["O", 0.5571, 0.5521, 0.8605], ["O", 0.1515, 0.5966, 0.7652], ["O", 0.0878, 0.3661, 0.8004], ["O", 0.2798, 0.9831, 0.6832], ["Al", 0.4369, 0.4712, 0.7382], ["Al", 0.0559, 0.1946, 0.6368], ["O", 0.0385, 0.3626, 0.9033], ["Y", 0.8646, 0.1556, 0.685], ["O", 0.093, 0.2067, 0.6722], ["O", 0.9899, 0.8645, 0.7353], ["O", 0.2212, 0.8062, 0.807], ["O", 0.768, 0.9811, 0.7137], ["Al", 0.591, 0.4343, 0.6528], ["O", 0.3112, 0.5654, 0.8811], ["O", 0.3212, 0.1224, 0.6285], ["O", 0.7431, 0.3895, 0.726], ["O", 0.3057, 0.1472, 0.961], ["O", 0.1757, 0.8401, 0.9618], ["O", 0.5558, 0.6567, 0.9155], ["O", 0.7109, 0.4932, 0.8276], ["O", 0.6741, 0.6016, 0.6669], ["O", 0.9865, 0.5028, 0.9607], ["Al", 0.2172, 0.6575, 0.8706], ["O", 0.965, 0.5552, 0.7996], ["O", 0.3245, 0.8414, 0.8584], ["O", 0.4385, 0.8039, 0.7748], ["O", 0.0037, 0.1374, 0.7516], ["O", 0.9395, 0.0742, 0.8077], ["O", 0.103, 0.549, 0.8453], ["O", 0.0501, 0.764, 0.8631], ["Al", 0.1715, 0.9818, 0.9478], ["Y", 0.8156, 0.4927, 0.9353], ["Al", 0.3092, 0.0068, 0.7195], ["Al", 0.5534, 0.4984, 0.8263], ["Al", 0.6915, 0.432, 0.7563], ["Y", 0.1058, 0.9232, 0.6519], ["O", 0.8029, 0.8286, 0.8815], ["O", 0.6781, 0.8205, 0.6267], ["Al", 0.853, 0.0395, 0.7732], ["Y", 0.4049, 0.3333, 0.9331], ["O", 0.6333, 0.0543, 0.8796], ["O", 0.0385, 0.0406, 0.6241], ["Y", 0.1647, 0.5443, 0.937], ["O", 0.1874, 0.3601, 0.624], ["O", 0.3589, 0.5248, 0.764], ["O", 0.1783, 0.0139, 0.8337], ["O", 0.8791, 0.1195, 0.8611], ["Al", 0.7523, 0.9612, 0.8789], ["Al", 0.18, 0.3767, 0.8825], ["O", 0.1734, 0.8129, 0.6271], ["Al", 0.7729, 0.7565, 0.6485], ["O", 0.3183, 0.5102, 0.6753], ["O", 0.5531, 0.0345, 0.9585], ["Y", 0.5889, 0.9708, 0.7315]]}, "structure_after_r2scan": {"lattice_angstrom": [[9.567, 5.524, 0.0], [-9.567, 5.524, 0.0], [0.0, 0.0, 47.621]], "sites_fractional": [["Ga", 0.0015, 0.5004, 0.5822], ["Ga", 0.1708, 0.8395, 0.592], ["Ga", 0.0037, 0.9999, 0.5869], ["Ga", 0.1717, 0.3347, 0.5852], ["Ga", 0.3366, 0.666, 0.5872], ["Ga", 0.3354, 0.1655, 0.5897], ["Ga", 0.5015, 0.4937, 0.5898], ["Ga", 0.6698, 0.8296, 0.5879], ["Ga", 0.4995, 0.997, 0.5906], ["Ga", 0.6666, 0.3406, 0.5914], ["Ga", 0.8362, 0.6694, 0.5917], ["Ga", 0.8342, 0.164, 0.5929], ["N", 0.1698, 0.6694, 0.5765], ["N", 0.3367, 0.9983, 0.5756], ["N", 0.1709, 0.1682, 0.5741], ["N", 0.3387, 0.5013, 0.5746], ["N", 0.5034, 0.8336, 0.5754], ["N", 0.5004, 0.3319, 0.5749], ["N", 0.6671, 0.6613, 0.5761], ["N", 0.8336, 0.9999, 0.5759], ["N", 0.6695, 0.1695, 0.579], ["N", 0.8376, 0.5048, 0.5757], ["N", 0.0034, 0.8326, 0.5756], ["N", 0.9992, 0.3311, 0.5755], ["Ga", 0.1686, 0.6698, 0.5344], ["Ga", 0.3339, 0.9999, 0.5352], ["Ga", 0.1682, 0.1662, 0.5339], ["Ga", 0.3354, 0.5005, 0.534], ["Ga", 0.5012, 0.8347, 0.5346], ["Ga", 0.4997, 0.3329, 0.5348], ["Ga", 0.6667, 0.6653, 0.5351], ["Ga", 0.8333, 0.0003, 0.5349], ["Ga", 0.667, 0.1673, 0.5364], ["Ga", 0.8315, 0.5009, 0.5345], ["Ga", 0.0007, 0.8326, 0.5351], ["Ga", 0.9987, 0.3309, 0.5339], ["N", 0.0, 0.5, 0.5212], ["N", 0.1667, 0.8333, 0.5212], ["N", 0.0, 0.0, 0.5212], ["N", 0.1667, 0.3333, 0.5212], ["N", 0.3333, 0.6667, 0.5212], ["N", 0.3333, 0.1667, 0.5212], ["N", 0.5, 0.5, 0.5212], ["N", 0.6667, 0.8333, 0.5212], ["N", 0.5, 0.0, 0.5212], ["N", 0.6667, 0.3333, 0.5212], ["N", 0.8333, 0.6667, 0.5212], ["N", 0.8333, 0.1667, 0.5212], ["Ga", 0.0, 0.5, 0.4801], ["Ga", 0.1667, 0.8333, 0.4801], ["Ga", 0.0, 0.0, 0.4801], ["Ga", 0.1667, 0.3333, 0.4801], ["Ga", 0.3333, 0.6667, 0.4801], ["Ga", 0.3333, 0.1667, 0.4801], ["Ga", 0.5, 0.5, 0.4801], ["Ga", 0.6667, 0.8333, 0.4801], ["Ga", 0.5, 0.0, 0.4801], ["Ga", 0.6667, 0.3333, 0.4801], ["Ga", 0.8333, 0.6667, 0.4801], ["Ga", 0.8333, 0.1667, 0.4801], ["N", 0.1667, 0.6667, 0.4667], ["N", 0.3333, 1.0, 0.4667], ["N", 0.1667, 0.1667, 0.4667], ["N", 0.3333, 0.5, 0.4667], ["N", 0.5, 0.8333, 0.4667], ["N", 0.5, 0.3333, 0.4667], ["N", 0.6667, 0.6667, 0.4667], ["N", 0.8333, 1.0, 0.4667], ["N", 0.6667, 0.1667, 0.4667], ["N", 0.8333, 0.5, 0.4667], ["N", 0.0, 0.8333, 0.4667], ["N", 1.0, 0.3333, 0.4667], ["Ga", 0.1667, 0.6667, 0.4256], ["Ga", 0.3333, 1.0, 0.4256], ["Ga", 0.1667, 0.1667, 0.4256], ["Ga", 0.3333, 0.5, 0.4256], ["Ga", 0.5, 0.8333, 0.4256], ["Ga", 0.5, 0.3333, 0.4256], ["Ga", 0.6667, 0.6667, 0.4256], ["Ga", 0.8333, 1.0, 0.4256], ["Ga", 0.6667, 0.1667, 0.4256], ["Ga", 0.8333, 0.5, 0.4256], ["Ga", 0.0, 0.8333, 0.4256], ["Ga", 1.0, 0.3333, 0.4256], ["N", 0.0, 0.5, 0.4121], ["N", 0.1667, 0.8333, 0.4121], ["N", 0.0, 0.0, 0.4121], ["N", 0.1667, 0.3333, 0.4121], ["N", 0.3333, 0.6667, 0.4121], ["N", 0.3333, 0.1667, 0.4121], ["N", 0.5, 0.5, 0.4121], ["N", 0.6667, 0.8333, 0.4121], ["N", 0.5, 0.0, 0.4121], ["N", 0.6667, 0.3333, 0.4121], ["N", 0.8333, 0.6667, 0.4121], ["N", 0.8333, 0.1667, 0.4121], ["Ga", 0.0, 0.5, 0.371], ["Ga", 0.1667, 0.8333, 0.371], ["Ga", 0.0, 0.0, 0.371], ["Ga", 0.1667, 0.3333, 0.371], ["Ga", 0.3333, 0.6667, 0.371], ["Ga", 0.3333, 0.1667, 0.371], ["Ga", 0.5, 0.5, 0.371], ["Ga", 0.6667, 0.8333, 0.371], ["Ga", 0.5, 0.0, 0.371], ["Ga", 0.6667, 0.3333, 0.371], ["Ga", 0.8333, 0.6667, 0.371], ["Ga", 0.8333, 0.1667, 0.371], ["N", 0.1667, 0.6667, 0.3576], ["N", 0.3333, 1.0, 0.3576], ["N", 0.1667, 0.1667, 0.3576], ["N", 0.3333, 0.5, 0.3576], ["N", 0.5, 0.8333, 0.3576], ["N", 0.5, 0.3333, 0.3576], ["N", 0.6667, 0.6667, 0.3576], ["N", 0.8333, 1.0, 0.3576], ["N", 0.6667, 0.1667, 0.3576], ["N", 0.8333, 0.5, 0.3576], ["N", 0.0, 0.8333, 0.3576], ["N", 1.0, 0.3333, 0.3576], ["H", 0.3333, 1.0, 0.3362], ["H", 0.1667, 0.1667, 0.3362], ["H", 0.3333, 0.5, 0.3362], ["H", 0.5, 0.8333, 0.3362], ["H", 0.6667, 0.6667, 0.3362], ["H", 0.6667, 0.1667, 0.3362], ["H", 0.8333, 0.5, 0.3362], ["H", 0.0, 0.8333, 0.3362], ["H", 1.0, 0.3333, 0.3362], ["Ga", 0.9927, 0.4987, 0.9992], ["Ga", 0.1639, 0.8312, 0.9996], ["Ga", 0.9961, 0.9988, 0.0001], ["Ga", 0.1655, 0.3378, 0.9985], ["Ga", 0.3306, 0.6673, 0.0008], ["Ga", 0.3271, 0.1645, 0.9996], ["Ga", 0.497, 0.498, 0.0023], ["Ga", 0.6637, 0.8304, 1.0], ["Ga", 0.5006, 0.0032, 0.9983], ["Ga", 0.6605, 0.3337, 0.0014], ["Ga", 0.8278, 0.6656, 0.999], ["Ga", 0.8336, 0.1671, 0.0019], ["N", 0.1624, 0.6643, 0.013], ["N", 0.3343, 0.0008, 0.0128], ["N", 0.1621, 0.1683, 0.0128], ["N", 0.3293, 0.5004, 0.0142], ["N", 0.4988, 0.8366, 0.0127], ["N", 0.4917, 0.3291, 0.0144], ["N", 0.6636, 0.6663, 0.0144], ["N", 0.8296, 0.996, 0.0137], ["N", 0.6654, 0.1674, 0.0135], ["N", 0.8292, 0.5, 0.0135], ["N", 0.9966, 0.8324, 0.0133], ["N", 0.9994, 0.336, 0.0134], ["Ga", 0.1658, 0.6662, 0.0541], ["Ga", 0.334, 0.0003, 0.0539], ["Ga", 0.1662, 0.1674, 0.054], ["Ga", 0.3322, 0.4996, 0.0546], ["Ga", 0.5001, 0.8344, 0.0541], ["Ga", 0.4984, 0.3324, 0.0549], ["Ga", 0.667, 0.667, 0.0547], ["Ga", 0.833, 0.9988, 0.0546], ["Ga", 0.666, 0.1664, 0.0544], ["Ga", 0.8333, 0.5006, 0.0543], ["Ga", 0.9993, 0.8329, 0.0541], ["Ga", 0.0008, 0.3345, 0.0542], ["N", 0.0, 0.5, 0.068], ["N", 0.1667, 0.8333, 0.068], ["N", 0.0, 0.0, 0.068], ["N", 0.1667, 0.3333, 0.068], ["N", 0.3333, 0.6667, 0.068], ["N", 0.3333, 0.1667, 0.068], ["N", 0.5, 0.5, 0.068], ["N", 0.6667, 0.8333, 0.068], ["N", 0.5, 0.0, 0.068], ["N", 0.6667, 0.3333, 0.068], ["N", 0.8333, 0.6667, 0.068], ["N", 0.8333, 0.1667, 0.068], ["Ga", 0.0, 0.5, 0.1091], ["Ga", 0.1667, 0.8333, 0.1091], ["Ga", 0.0, 0.0, 0.1091], ["Ga", 0.1667, 0.3333, 0.1091], ["Ga", 0.3333, 0.6667, 0.1091], ["Ga", 0.3333, 0.1667, 0.1091], ["Ga", 0.5, 0.5, 0.1091], ["Ga", 0.6667, 0.8333, 0.1091], ["Ga", 0.5, 0.0, 0.1091], ["Ga", 0.6667, 0.3333, 0.1091], ["Ga", 0.8333, 0.6667, 0.1091], ["Ga", 0.8333, 0.1667, 0.1091], ["N", 0.1667, 0.6667, 0.1225], ["N", 0.3333, 1.0, 0.1225], ["N", 0.1667, 0.1667, 0.1225], ["N", 0.3333, 0.5, 0.1225], ["N", 0.5, 0.8333, 0.1225], ["N", 0.5, 0.3333, 0.1225], ["N", 0.6667, 0.6667, 0.1225], ["N", 0.8333, 1.0, 0.1225], ["N", 0.6667, 0.1667, 0.1225], ["N", 0.8333, 0.5, 0.1225], ["N", 0.0, 0.8333, 0.1225], ["N", 1.0, 0.3333, 0.1225], ["Ga", 0.1667, 0.6667, 0.1636], ["Ga", 0.3333, 1.0, 0.1636], ["Ga", 0.1667, 0.1667, 0.1636], ["Ga", 0.3333, 0.5, 0.1636], ["Ga", 0.5, 0.8333, 0.1636], ["Ga", 0.5, 0.3333, 0.1636], ["Ga", 0.6667, 0.6667, 0.1636], ["Ga", 0.8333, 1.0, 0.1636], ["Ga", 0.6667, 0.1667, 0.1636], ["Ga", 0.8333, 0.5, 0.1636], ["Ga", 0.0, 0.8333, 0.1636], ["Ga", 1.0, 0.3333, 0.1636], ["N", 0.0, 0.5, 0.1771], ["N", 0.1667, 0.8333, 0.1771], ["N", 0.0, 0.0, 0.1771], ["N", 0.1667, 0.3333, 0.1771], ["N", 0.3333, 0.6667, 0.1771], ["N", 0.3333, 0.1667, 0.1771], ["N", 0.5, 0.5, 0.1771], ["N", 0.6667, 0.8333, 0.1771], ["N", 0.5, 0.0, 0.1771], ["N", 0.6667, 0.3333, 0.1771], ["N", 0.8333, 0.6667, 0.1771], ["N", 0.8333, 0.1667, 0.1771], ["Ga", 0.0, 0.5, 0.2182], ["Ga", 0.1667, 0.8333, 0.2182], ["Ga", 0.0, 0.0, 0.2182], ["Ga", 0.1667, 0.3333, 0.2182], ["Ga", 0.3333, 0.6667, 0.2182], ["Ga", 0.3333, 0.1667, 0.2182], ["Ga", 0.5, 0.5, 0.2182], ["Ga", 0.6667, 0.8333, 0.2182], ["Ga", 0.5, 0.0, 0.2182], ["Ga", 0.6667, 0.3333, 0.2182], ["Ga", 0.8333, 0.6667, 0.2182], ["Ga", 0.8333, 0.1667, 0.2182], ["N", 0.1667, 0.6667, 0.2316], ["N", 0.3333, 1.0, 0.2316], ["N", 0.1667, 0.1667, 0.2316], ["N", 0.3333, 0.5, 0.2316], ["N", 0.5, 0.8333, 0.2316], ["N", 0.5, 0.3333, 0.2316], ["N", 0.6667, 0.6667, 0.2316], ["N", 0.8333, 1.0, 0.2316], ["N", 0.6667, 0.1667, 0.2316], ["N", 0.8333, 0.5, 0.2316], ["N", 0.0, 0.8333, 0.2316], ["N", 1.0, 0.3333, 0.2316], ["H", 0.3333, 1.0, 0.253], ["H", 0.1667, 0.1667, 0.253], ["H", 0.3333, 0.5, 0.253], ["H", 0.5, 0.8333, 0.253], ["H", 0.6667, 0.6667, 0.253], ["H", 0.6667, 0.1667, 0.253], ["H", 0.8333, 0.5, 0.253], ["H", 0.0, 0.8333, 0.253], ["H", 1.0, 0.3333, 0.253], ["O", 0.5395, 0.61, 0.8031], ["O", 0.8433, 0.1461, 0.9643], ["O", 0.4539, 0.3473, 0.7602], ["O", 0.7144, 0.223, 0.9255], ["O", 0.5302, 0.2737, 0.6724], ["O", 0.0606, 0.9592, 0.7805], ["O", 0.2656, 0.563, 0.8159], ["Al", 0.2556, 0.7063, 0.7488], ["Al", 0.0791, 0.5341, 0.8082], ["O", 0.3547, 0.7221, 0.7197], ["Al", 0.7003, 0.0704, 0.9417], ["O", 0.1625, 0.3494, 0.9592], ["Al", 0.0495, 0.7768, 0.8996], ["O", 0.4241, 0.0521, 0.7833], ["O", 0.5011, 0.5786, 0.72], ["O", 0.9937, 0.3141, 0.7074], ["Al", 0.3959, 0.624, 0.7902], ["O", 0.739, 0.5847, 0.7651], ["O", 0.4385, 0.0653, 0.7139], ["Y", 0.7694, 0.2503, 0.8812], ["Al", 0.4547, 0.6234, 0.8801], ["Al", 0.764, 0.3986, 0.8122], ["Al", 0.1475, 0.3307, 0.6931], ["Al", 0.0336, 0.9971, 0.7459], ["O", 0.352, 0.6527, 0.6262], ["Y", 0.7356, 0.7357, 0.7164], ["O", 0.6809, 0.0591, 0.7707], ["Y", 0.0685, 0.3505, 0.7514], ["O", 0.0934, 0.9378, 0.9143], ["O", 0.8551, 0.7656, 0.8136], ["O", 0.2081, 0.8336, 0.7439], ["O", 0.5123, 0.7697, 0.6745], ["O", 0.8534, 0.7314, 0.628], ["O", 0.8354, 0.8682, 0.6746], ["Al", 0.4728, 0.9145, 0.8581], ["Y", 0.8261, 0.8206, 0.9311], ["Al", 0.5507, 0.1918, 0.9404], ["Y", 0.7762, 0.6256, 0.8659], ["Al", 0.9098, 0.1874, 0.8299], ["O", 0.2136, 0.0882, 0.739], ["O", 0.8743, 0.6763, 0.9096], ["O", 0.0867, 0.2847, 0.8478], ["Y", 0.2958, 0.1474, 0.784], ["O", 0.7661, 0.4396, 0.8854], ["O", 0.6535, 0.2971, 0.7844], ["Al", 0.9815, 0.9471, 0.8135], ["Al", 0.4121, 0.6356, 0.6974], ["O", 0.4837, 0.5051, 0.9643], ["Al", 0.5935, 0.2319, 0.7028], ["O", 0.1297, 0.6727, 0.9037], ["O", 0.7768, 0.0077, 0.9171], ["O", 0.768, 0.2407, 0.824], ["O", 0.4806, 0.2466, 0.9149], ["Al", 0.4906, 0.6553, 0.9504], ["Y", 0.3829, 0.0485, 0.6565], ["Al", 0.3236, 0.4901, 0.64], ["O", 0.7296, 0.8269, 0.7685], ["O", 0.6734, 0.129, 0.6969], ["O", 0.3427, 0.6638, 0.9617], ["O", 0.2298, 0.3358, 0.724], ["Y", 0.0083, 0.1798, 0.9328], ["O", 0.507, 0.9698, 0.8222], ["O", 0.5255, 0.7936, 0.867], ["O", 0.8758, 0.1682, 0.6306], ["Al", 0.6127, 0.1246, 0.7968], ["O", 0.0064, 0.9984, 0.9601], ["Al", 0.7131, 0.6926, 0.7896], ["O", 0.4915, 0.9572, 0.6295], ["O", 0.4675, 0.4727, 0.6294], ["O", 0.6314, 0.3349, 0.9638], ["Al", 0.4988, 0.8088, 0.6405], ["O", 0.6887, 0.4186, 0.625], ["Al", 0.1549, 0.856, 0.8399], ["O", 0.8085, 0.6561, 0.9611], ["O", 0.3303, 0.3356, 0.8152], ["Y", 0.9974, 0.7193, 0.7707], ["Al", 0.3622, 0.8858, 0.7983], ["Al", 0.1965, 0.3785, 0.8197], ["O", 0.6452, 0.8099, 0.9603], ["O", 0.196, 0.2767, 0.9041], ["O", 0.5125, 0.5286, 0.861], ["O", 0.1071, 0.5713, 0.7648], ["O", 0.0394, 0.3394, 0.8], ["O", 0.2003, 0.9527, 0.6853], ["Al", 0.3882, 0.4368, 0.7413], ["Al", 0.0391, 0.1858, 0.6374], ["O", 0.0011, 0.3467, 0.9038], ["Y", 0.8395, 0.0895, 0.6896], ["O", 0.0713, 0.1787, 0.6728], ["O", 0.9508, 0.8289, 0.7316], ["O", 0.1814, 0.7904, 0.8066], ["O", 0.7154, 0.9222, 0.7185], ["Al", 0.5846, 0.426, 0.6515], ["O", 0.2622, 0.5449, 0.8791], ["O", 0.3554, 0.1678, 0.6266], ["O", 0.675, 0.3682, 0.7254], ["O", 0.3019, 0.1466, 0.9602], ["O", 0.1672, 0.844, 0.962], ["O", 0.4652, 0.5956, 0.9159], ["O", 0.6588, 0.4601, 0.8272], ["O", 0.6548, 0.5866, 0.6707], ["O", 0.9817, 0.4983, 0.96], ["Al", 0.172, 0.6404, 0.8694], ["O", 0.9203, 0.5313, 0.7995], ["O", 0.2853, 0.8254, 0.8579], ["O", 0.394, 0.775, 0.7759], ["O", 0.9558, 0.1035, 0.7501], ["O", 0.8968, 0.0491, 0.8072], ["O", 0.0533, 0.5306, 0.845], ["O", 0.0197, 0.7612, 0.863], ["Al", 0.1581, 0.9827, 0.9482], ["Y", 0.8032, 0.4821, 0.934], ["Al", 0.2565, 0.978, 0.7203], ["Al", 0.5015, 0.4648, 0.8274], ["Al", 0.6341, 0.4001, 0.7579], ["Y", 0.0357, 0.8928, 0.6551], ["O", 0.7531, 0.8038, 0.8855], ["O", 0.6472, 0.8074, 0.6267], ["Al", 0.8071, 0.0065, 0.7729], ["Y", 0.3776, 0.3438, 0.9307], ["O", 0.5904, 0.0336, 0.8816], ["O", 0.0359, 0.0382, 0.6243], ["Y", 0.1567, 0.5394, 0.9353], ["O", 0.1731, 0.3494, 0.6246], ["O", 0.3077, 0.4956, 0.7652], ["O", 0.1442, 0.003, 0.8303], ["O", 0.8298, 0.0893, 0.8605], ["Al", 0.7096, 0.94, 0.881], ["Al", 0.1351, 0.3573, 0.8815], ["O", 0.1808, 0.8596, 0.6296], ["Al", 0.7276, 0.7386, 0.6499], ["O", 0.2854, 0.4866, 0.6761], ["O", 0.5376, 0.0371, 0.9585], ["Y", 0.552, 0.9557, 0.7297]]}, "definitions": "The barrier for holes is the channel's valence edge less the insulator's, and that for electrons is the insulator's conduction edge less the channel's. By our own rule, the glass's valence edge passes over one filled level for every 20 anions, which in oxides usually puts it 0.2 to 0.7 eV under the highest, and with nitrogen can put it further. Its conduction edge passes over up to as many empty levels that are spread over fewer than ten atoms.", "run_times": ["r²SCAN and HSE06 on the channel's crystal (4 atoms): 11 s on 16 vCPUs (Intel Xeon).", "melt, quench and vibrations of the glass with PET-MAD, 6 runs (115 atoms): 1,015 to 2,264 s each on 4 vCPUs (AMD EPYC, Intel Xeon).", "r²SCAN relaxation of the glass in the DFT code, 6 runs (115 atoms): 102 to 998 s each on 16 vCPUs (AMD EPYC, Intel Xeon).", "levels of the glass in the DFT code, once with HSE06 and twice with dielectric-dependent PBE0, 6 runs (115 atoms): 194 to 282 s each on 16 vCPUs (AMD EPYC, Intel Xeon).", "melt and quench of the insulator on the channel with PET-MAD, 10 runs (302 atoms): 1,193 to 2,043 s each on 16 vCPUs (AMD EPYC).", "r²SCAN relaxation of the stack in the DFT code, 10 runs (392 atoms): 319 to 809 s each on 16 vCPUs (AMD EPYC, Intel Xeon)."]}